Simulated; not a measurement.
{"formula": "V3O2Te4", "space_group": "C2/m", "property": "relaxed structure and formation energy", "method": {"name": "r²SCAN+rVV10", "program": "dft", "known_error": "On layered crystals in our tests, it missed measured formation enthalpies by 0.08 eV per atom and volumes by 1.9% on average. Its competing phases and elements may have used any of our builds. Put on one zero, their energies agreed within 0.13 meV per atom in nine of ten, but about one magnetic run in fifty ended in another state."}, "notes": ["A learned potential took the relaxation's first steps, and DFT finished it. No distortion of lower symmetry was looked for, except any that an order of spins or orbitals brings, so the crystal may be unstable against one.", "The values with spin–orbit coupling rest on a further run, with no atom moved and the spins started along c. All the others leave it out.", "The hull is built from a list of measured and predicted phases of these elements, in the same method. Most of those were relaxed by a learned potential and then loosely by DFT, which in a few left the potential's cell as it was.", "In our tests the cohesive energies of 22 transition metals missed by 0.4 eV per atom on average, and a compound carries its elements' errors in proportion.", "The states at the Fermi level are averaged over about 0.1 eV.", "A label such as V1 counts that element's sites, in the structure's order.", "The formation energy is relative to bcc V, O₂ molecules and trigonal Te.", "Our list of phases has no other structure of this formula, so none was compared.", "r²SCAN+rVV10 can give a metal moments that are too large, or that the real one lacks, and can choose the wrong order.", "r²SCAN's large moments on V made several metals' volumes over 5% too large in our tests."], "caution": "Some of these results are doubtful; see the notes after them.", "values": {"formation_energy_eV_per_atom": -1.104, "energy_above_hull_meV_per_atom": 201, "cohesive_energy_eV_per_atom": 4.49, "band_gap_eV": 0.0, "states_at_fermi_level_per_eV_per_atom": 0.48, "unenhanced_sommerfeld_coefficient_mJ_per_K2_per_mol_of_atoms": 1.14, "density_g_per_cm3": 5.42, "volume_Å3_per_atom": 23.65, "magnetic_order": "ferromagnetic", "kind_of_order_is_decided_in_this_method": false, "net_moment_μB_per_formula_unit": 5.36, "formation_energy_with_spin_orbit_eV_per_atom": -1.101, "band_gap_with_spin_orbit_eV": 0.0, "states_at_fermi_level_with_spin_orbit_per_eV_per_atom": 0.49, "dimensions_of_bonding": 2, "is_polar": false, "nearest_neighbours_Å": {"V–O": 1.85, "V–Te": 2.74}, "neighbours": {"V1": "6 Te (4 at 2.75 and 2 at 2.85 Å) and 2 V at 3.19 Å [VTe₆ octahedron, angles 71 to 109°]", "V2": "3 O (2 at 1.85 and 1 at 2.08 Å) and 3 Te (1 at 2.74 and 2 at 2.85 Å) [VO₃Te₃ octahedron, uneven bonds, angles 68 to 119°]", "O": "3 V (2 at 1.85 and 1 at 2.08 Å)", "Te1": "3 V at 2.85 Å and 2 Te at 3.19 Å", "Te2": "3 V (1 at 2.74 and 2 at 2.75 Å) and 2 Te at 3.19 Å"}, "shortest_distances_of_other_pairs_Å": {"V–V": 2.97}, "lowest_mixture_of_other_formulas": [{"formula": "VTe2", "space_group": "Pa-3", "share_of_atoms": 0.556, "formation_energy_eV_per_atom": -0.547, "structure_is_by_analogy": true}, {"formula": "V2O3", "space_group": "C2/c", "share_of_atoms": 0.37, "formation_energy_eV_per_atom": -2.703, "structure_is_from": "the Materials Project"}, {"formula": "Te", "share_of_atoms": 0.074}], "energy_above_that_mixture_meV_per_atom": 201}, "structure": {"cell": {"a": 14.081, "b": 3.189, "c": 10.703, "beta": 117.67}, "sites": [["V", "2a", 0, 0, 0], ["V", "4i", 0.3022, 0, 0.6319], ["O", "4i", 0.2731, 0, 0.4232], ["Te", "4i", 0.0087, 0, 0.2711], ["Te", "4i", 0.3206, 0, 0.8987]], "relaxed_in": "r²SCAN+rVV10", "before_relaxation": {"source": "a calculated one, made by putting other elements into a structure from the Materials Project or the Crystallography Open Database and relaxing it with the learned potential PET-OMat", "space_group": "C2/m", "cell": {"a": 15.684, "b": 3.205, "c": 9.974, "beta": 112.39}, "sites": [["V", "2a", 0, 0, 0], ["V", "4i", 0.3047, 0, 0.6319], ["O", "4i", 0.2675, 0, 0.4078], ["Te", "4i", 0.0265, 0, 0.294], ["Te", "4i", 0.352, 0, 0.9431]]}}, "notes_on_the_results": {"notes": ["The crystal's relaxation moved far from the starting structure.", "Through its 6 Te, V1 shares edges with 6 V. Through its 3 O and 3 Te, V2 shares edges with 6 V.", "The strongest bonds, judged by their lengths, form layers, and the shortest contact between those is Te–Te at 3.90 Å.", "The magnetic order is undecided, since the lowest states are too close to rank with confidence."]}, "run_times": {"relaxation_and_ground_state": ["r²SCAN+rVV10 single point, 2 runs (spin-polarised): 3 s (9 atoms, 60 k-points) and 3 s (18 atoms, 120 k-points, light settings) on one H100 GPU.", "r²SCAN+rVV10 single point, 22 runs (light settings): from 6 s (9 atoms, 216 k-points) to 30 s (18 atoms, 120 k-points, spin-polarised) on 16 vCPUs (AMD EPYC), summing to 6.0 min.", "r²SCAN+rVV10 single point, 3 runs (spin-polarised, light settings): from 17 s (9 atoms, 240 k-points) to 46 s (18 atoms, 120 k-points) on 4 vCPUs (Intel Xeon 6975P-C), summing to 87 s.", "r²SCAN+rVV10 relaxation, 11 runs (spin-polarised): from 21 s (9 atoms, 180 k-points, 9 steps) to 2.1 min (18 atoms, 384 k-points, 8 steps) on 16 vCPUs, summing to 13 min.", "r²SCAN+rVV10 relaxation (36 atoms, 192 k-points, spin-polarised, 6 steps): 10 s on one H100 GPU.", "r²SCAN+rVV10 single point with band energies (9 atoms, 768 k-points, bands at 314 k-points, spin-polarised): 4 s on one H100 GPU.", "r²SCAN+rVV10 single point with density of states (9 atoms, 108 k-points, 864-point k-mesh for the density of states, spin-polarised): 17 s on 16 vCPUs (AMD EPYC).", "r²SCAN+rVV10+SOC single point with density of states (9 atoms, 108 k-points, 864-point k-mesh for the density of states): 7.8 min on 16 vCPUs (Intel Xeon).", "Together these used 7.4 vCPU-hours and 21 s of an H100."]}}